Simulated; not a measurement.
{"material": "amorphous MgAl₂O₄", "defect": "interstitial Cl", "method": "These results are calculated by density functional theory, in the hybrid HSE06 unless a key names another functional. The film is modelled by 6 periodic cells, with no surface, which were chosen from 8 for a low energy and a wide gap. First the learned potential PET-MAD-S 1.6 quenched them from the melt at about 60 K/ps, with springs to keep hot anions from pairing. r²SCAN then aged each by keeping whichever of over 100 local disturbances lowered it, and r²SCAN+rVV10 relaxed it to zero stress. Plain r²SCAN then relaxed its atoms once more. Each site is a random hollow of a cell. The film only relaxes about the defect, and isn't melted or annealed with it, so an impurity that was there during growth may be bonded otherwise. The search can move the defect by a bond or more, and to another place at each charge. Our plane-wave PAW DFT code relaxed each charge at fixed volume and spin, first in r²SCAN (500 eV) from distorted starts and from the neighbouring charges' structures, and then in HSE06 (450 eV) from the best of those, at the k-point (¼, ¼, ¼), with Γ too for the band edges. Spin–orbit coupling and zero-point motion are left out. Charged cells have Kumagai and Oba's correction, and vertical levels that of Gake et al., both in our own code, with the film's dielectric constants from perturbation theory in r²SCAN, at Γ in one to three of its cells.", "known_error": "In our tests, mostly on vacancies, H and main-group guests in oxides and nitrides, a site's thermodynamic level in HSE06 moved by 0.05 eV in VASP at the same structures (root mean square), by 0.2 in a cell four times as large, and by 0.2 with 60% more starts, which moved a mean of six sites by 0.1. Most hardly moved, and a few by 1 eV or more. Those starts moved HSE06's vertical levels by 0.4 eV, and formation energies in both HSE06 and r²SCAN by 0.2, apart from two sites in Si₃N₄. Where we compared them, HSE06's gaps of such cells lay from about 1.5 eV under measured ones (SiO₂ and AlN) to about 1 over (Nb₂O₅), so whether a level near an edge is in a real film's gap isn't settled.", "check_against_measurements": "In HSE06, eleven vertical levels in amorphous oxides were 0.9 eV from measured absorption, photoemission and detrapping energies (root mean square), which misses our bar of 0.6, though an absorption also has the attraction that these leave out. The error in a change was 1.2 eV, against 2.1 for predicting none. HSE06's thermodynamic levels in two silicate glasses failed against redox potentials in melts: under 80% of pairs were in order, and changes were worse than predicting none. A melt compensates each charge and these cells don't, and the errors follow the defect's charge, by about 1 eV for each unit.", "definitions": "A level is the Fermi level at which two relaxed charges are equal in energy, whatever barrier lies between them. A vertical level keeps the atoms of its first charge, and has no attraction between electron and hole. Each method's edges are its own highest filled and lowest empty levels of the same cell with nothing added. They can be tail states, and they and the film's own traps can lie on the miscoordinated atoms that a fast quench leaves. U is the level at which a charge gains an electron less that at which it loses one. It is given only at sites where every carrier is on or beside the defect, so its mean needn't be the difference of the mean levels. A carrier counts as spread if under about half of it lies in a sphere of 15 atoms' volume. So small a cell can't hold a shallow, hydrogen-like state. A state with no unpaired electron is spin-restricted. Each method has its own state of each charge, which is the lowest that it found, except that one with a spread carrier has to be 0.7 eV lower to count, and one with a carrier trapped elsewhere 0.5 eV. Charges that weren't tried can be lower, as the film itself can trap further carriers. A bond is any contact within 0.45 Å of the covalent radii's sum that no third atom bridges at over 80°. Formation energies have the Fermi level at the method's own valence edge, and exchange atoms with Cl₂ molecules. They leave out what the glass itself gained, where undoing the defect shows a gain. An atom's spin or share is that in its Voronoi cell.", "charges_tried": ["+1", "0", "−1"], "site": "6 of 6", "place_angstrom": [4.08, 7.58, 6.79], "the_host_cells_atoms_by_number_of_bonds_in_r2scan": {"Al": {"4": 23, "5": 6, "6": 1}, "Mg": {"4": 3, "5": 10, "6": 2}, "O": {"2": 1, "3": 36, "4": 23}}, "structure_before_relaxing_made_from_the_r2scan_host": {"lattice_angstrom": [[10.777, 0.455, 0.009], [0.46, 10.719, 0.26], [0.009, 0.255, 10.437]], "positions_angstrom": {"Al1": [5.58, 5.84, 9.17], "Al2": [3.42, 5.68, 2.55], "Al3": [3.19, 7.6, 10.4], "Al4": [10.91, 7.43, 4.45], "Al5": [8.45, 6.9, 9.33], "Al6": [9.54, 1.16, 0.2], "Al7": [2.92, 4.73, 9.94], "Al8": [7.82, 10.44, 2.09], "Al9": [3.44, 0.63, 5.79], "Al10": [1.06, 5.34, 6.93], "Al11": [5.1, 0.59, 8.4], "Al12": [5.46, 10.96, 3.28], "Al13": [1.21, 2.28, 7.05], "Al14": [6.69, 5.85, 2.71], "Al15": [5.14, 2.85, 4.36], "Al16": [1.05, 9.65, 5.52], "Al17": [4.01, 3.77, 7.15], "Al18": [10.53, 1.83, 4.26], "Al19": [8.96, 7.82, 1.98], "Al20": [1.14, 8.8, 1.33], "Al21": [8.56, 9.92, 9.48], "Al22": [2.88, 5.2, 4.97], "Al23": [10.39, 8.37, 7.39], "Al24": [2.62, 1.91, 9.52], "Al25": [9.21, 4.4, 7.42], "Al26": [1.63, 0.43, 1.91], "Al27": [6.62, 8.29, 3.85], "Al28": [11.25, 3.87, 10.9], "Al29": [7.09, 1.99, 6.51], "Al30": [5.28, 3.91, 1.31], "Mg31": [6.42, 8.4, 0.44], "Mg32": [6.76, 9.64, 7.0], "Mg33": [8.61, 10.13, 4.85], "Mg34": [3.24, 8.6, 4.04], "Mg35": [9.54, 4.7, 3.35], "Mg36": [6.44, 4.97, 5.8], "Mg37": [7.59, 2.41, 3.0], "Mg38": [1.14, 10.15, 9.04], "Mg39": [9.51, 1.0, 7.07], "Mg40": [8.37, 6.99, 5.31], "Mg41": [8.75, 4.52, 0.59], "Mg42": [4.3, 10.02, 1.06], "Mg43": [0.45, 5.89, 0.9], "Mg44": [6.89, 3.56, 8.7], "Mg45": [2.75, 2.63, 2.42], "O46": [10.46, 10.87, 4.7], "O47": [2.54, 9.39, 2.22], "O48": [1.3, 1.29, 8.51], "O49": [1.77, 8.66, 10.11], "O50": [1.33, 8.23, 4.53], "O51": [3.48, 6.61, 4.06], "O52": [3.31, 3.4, 8.81], "O53": [2.79, 4.26, 3.44], "O54": [5.02, 10.57, 7.17], "O55": [6.17, 4.46, 10.26], "O56": [7.74, 4.51, 2.29], "O57": [11.22, 9.96, 7.28], "O58": [10.61, 4.61, 1.73], "O59": [6.79, 0.56, 3.42], "O60": [9.0, 8.45, 8.53], "O61": [0.23, 3.79, 7.29], "O62": [2.77, 5.04, 6.8], "O63": [7.05, 7.43, 2.1], "O64": [9.5, 6.68, 3.57], "O65": [8.37, 9.09, 3.19], "O66": [1.2, 4.74, 10.0], "O67": [4.53, 8.32, 0.25], "O68": [2.71, 10.2, 5.5], "O69": [9.26, 2.89, 3.88], "O70": [8.2, 11.1, 6.63], "O71": [6.72, 2.97, 5.14], "O72": [2.91, 2.23, 6.52], "O73": [7.25, 8.64, 5.49], "O74": [3.59, 3.76, 0.94], "O75": [3.87, 0.73, 9.61], "O76": [3.85, 6.18, 9.47], "O77": [6.9, 10.19, 9.01], "O78": [8.41, 9.19, 0.7], "O79": [9.37, 0.44, 9.09], "O80": [1.0, 5.57, 5.15], "O81": [8.39, 5.31, 6.21], "O82": [0.62, 10.52, 1.11], "O83": [8.37, 2.8, 7.48], "O84": [9.88, 8.12, 5.76], "O85": [5.13, 9.24, 3.8], "O86": [0.14, 1.45, 6.0], "O87": [4.4, 1.28, 4.47], "O88": [6.14, 10.24, 1.61], "O89": [1.12, 1.51, 3.17], "O90": [9.79, 3.11, 10.33], "O91": [4.51, 4.16, 5.38], "O92": [5.55, 2.85, 2.65], "O93": [8.17, 1.18, 1.26], "O94": [6.62, 6.41, 4.37], "O95": [2.45, 6.37, 1.26], "O96": [9.14, 6.56, 0.51], "O97": [6.7, 7.16, 9.39], "O98": [1.72, 1.91, 0.62], "O99": [0.48, 6.57, 7.94], "O100": [3.46, 0.77, 2.1], "O101": [5.12, 5.5, 2.06], "O102": [5.79, 2.13, 7.78], "O103": [8.58, 5.16, 8.91], "O104": [5.59, 4.83, 7.69], "O105": [10.78, 8.09, 1.86], "Cl106": [4.08, 7.58, 6.79]}}, "gap_in_hse06_ev": 5.0, "gap_in_r2scan_ev": 3.91, "levels": [{"charges": "+1/0", "above_valence_edge_in_hse06_ev": 0.7, "below_conduction_edge_in_hse06_ev": 4.3, "above_valence_edge_in_r2scan_ev": -0.41, "notes_on_hse06": ["Here a carrier lies mainly on the film's atoms beyond the defect's first neighbours at charge 0, in a trap that the film has anyway or that the defect made."]}, {"charges": "0/−1", "above_valence_edge_in_hse06_ev": 0.95, "below_conduction_edge_in_hse06_ev": 4.05, "above_valence_edge_in_r2scan_ev": 0.23, "notes_on_hse06": ["Here a carrier lies mainly on the film's atoms beyond the defect's first neighbours at charge 0, in a trap that the film has anyway or that the defect made."]}], "vertical_levels": [{"from_charge": "+1", "to_charge": "0", "above_valence_edge_in_hse06_ev": 5.3, "below_conduction_edge_in_hse06_ev": -0.29, "notes_on_hse06": ["Here it lies within the conduction band."]}], "states_in_hse06": [{"charge": "+1", "unpaired_electrons": 0, "carriers": "on or beside the defect", "lowest_of_the_charges_tried_at_fermi_levels": "below 0.70 eV", "formation_energy_in_hse06_ev": -0.64, "formation_energy_in_r2scan_ev": 0.0, "correction_included_in_hse06_ev": 0.34, "bonds_of_the_added_Cl": "O at 1.67, Mg at 2.79 Å", "new_bonds_between_anions": ["O73–Cl106 at 1.67 Å"], "other_minima": [{"uncorrected_energy_over_this_in_hse06_ev": 0.27, "unpaired_electrons": 0}, {"uncorrected_energy_over_this_in_hse06_ev": 0.32, "unpaired_electrons": 2, "carriers": "some trapped elsewhere in the film"}], "unpaired_electrons_tried_in_either_method": [0, 2], "starts": {"HSE06": 3, "r²SCAN": 24}, "largest_force_ev_per_angstrom": 0.014, "relaxed_positions_of_atoms_that_moved_over_0.15_angstrom": {"Al4": [10.86, 7.57, 4.24], "Al10": [0.91, 5.34, 6.74], "Al17": [3.89, 3.87, 7.11], "Al23": [10.23, 8.43, 7.24], "Al27": [6.49, 8.24, 3.42], "Mg31": [6.36, 8.37, 0.27], "Mg32": [6.86, 9.74, 7.23], "Mg33": [8.75, 10.21, 4.8], "O46": [10.56, 10.88, 4.57], "O50": [1.33, 8.24, 4.74], "O54": [5.11, 10.64, 7.27], "O62": [2.65, 5.11, 6.7], "O63": [7.04, 7.36, 1.87], "O65": [8.17, 8.98, 3.32], "O73": [6.87, 8.17, 6.16], "O77": [6.92, 10.19, 9.21], "O78": [8.58, 9.22, 0.84], "O80": [0.88, 5.62, 4.97], "O84": [9.62, 8.34, 5.59], "O88": [6.15, 10.03, 1.73], "O94": [6.61, 6.52, 4.19], "O99": [0.11, 6.48, 7.7], "O102": [5.97, 2.06, 7.9], "O105": [10.84, 8.09, 2.21], "Cl106": [5.37, 7.54, 6.53]}}, {"charge": "0", "unpaired_electrons": 1, "carriers": "some trapped elsewhere in the film", "lowest_of_the_charges_tried_at_fermi_levels": "above 0.70 eV and below 0.95 eV", "formation_energy_in_hse06_ev": 0.06, "formation_energy_in_r2scan_ev": -0.4, "bonds_of_the_added_Cl": "Al at 2.17, Mg at 2.62 Å", "atoms_with_most_spin": [{"atom": "O85", "spin": 0.56, "from_the_added_atom_angstrom": 3.8, "bonds": "Al at 1.83, Al at 2.07, Mg at 2.25 Å"}, {"atom": "O88", "spin": 0.42, "from_the_added_atom_angstrom": 5.9, "bonds": "Al at 1.81, Mg at 1.94, Al at 1.99, Mg at 2.33 Å"}], "other_minima": [{"uncorrected_energy_over_this_in_hse06_ev": 0.65, "unpaired_electrons": 1, "carriers": "on or beside the defect"}], "unpaired_electrons_tried_in_either_method": [1], "starts": {"HSE06": 3, "r²SCAN": 26}, "largest_force_ev_per_angstrom": 0.009, "relaxed_positions_of_atoms_that_moved_over_0.15_angstrom": {"Al1": [5.34, 6.42, 8.62], "Al2": [3.54, 5.52, 2.49], "Al12": [5.5, 11.35, 3.22], "Al15": [4.84, 3.06, 4.26], "Al29": [6.96, 2.08, 6.38], "Al30": [5.28, 3.71, 1.28], "Mg32": [6.62, 9.64, 6.92], "Mg35": [9.69, 4.64, 3.26], "Mg37": [7.55, 2.48, 3.18], "Mg41": [8.31, 4.26, 0.46], "Mg44": [6.77, 3.65, 8.67], "Mg45": [2.29, 2.87, 2.4], "O53": [3.19, 4.06, 3.61], "O55": [6.48, 3.87, 10.5], "O56": [7.87, 4.47, 2.38], "O58": [11.22, 4.53, 2.0], "O70": [8.09, 11.18, 6.55], "O71": [6.58, 3.05, 4.99], "O74": [3.54, 3.93, 1.03], "O85": [5.26, 9.33, 3.58], "O90": [9.77, 3.16, 10.47], "O91": [4.56, 4.27, 5.54], "O92": [5.48, 2.6, 2.62], "O96": [9.17, 6.39, 0.57], "O101": [5.26, 5.3, 2.12], "O102": [5.62, 2.27, 7.64], "Cl106": [4.82, 7.75, 6.98]}}, {"charge": "−1", "unpaired_electrons": 0, "lowest_of_the_charges_tried_at_fermi_levels": "above 0.95 eV", "formation_energy_in_hse06_ev": 1.02, "formation_energy_in_r2scan_ev": -0.17, "correction_included_in_hse06_ev": 0.0, "bonds_of_the_added_Cl": "Al at 2.16, Mg at 2.63 Å", "unpaired_electrons_tried_in_either_method": [0], "starts": {"HSE06": 1, "r²SCAN": 13}, "largest_force_ev_per_angstrom": 0.04, "relaxed_positions_of_atoms_that_moved_over_0.15_angstrom": {"Al1": [5.31, 6.44, 8.57], "Mg41": [8.46, 4.35, 0.53], "Mg44": [6.83, 3.73, 8.69], "O54": [5.03, 10.74, 7.11], "O55": [6.6, 3.96, 10.52], "O58": [10.83, 4.61, 1.89], "O102": [5.71, 2.27, 7.71], "Cl106": [4.75, 7.8, 6.99]}}]}